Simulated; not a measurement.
{"formula": "Ca2Zn5Al3", "space_group": "Ibam", "property": "electric field gradients and quadrupole couplings", "method": {"name": "r²SCAN", "program": "dft", "known_error": "In our tests on 74 crystals, 83 quadrupole couplings of various elements lay typically 10% from the measured ones, and within 25% four times in five, though small ones can be far off."}, "notes": ["The gradients are for atoms at rest. Vzz is the tensor's principal value of largest size. A coupling is the size of eQVzz/h, for the isotope's tabulated quadrupole moment Q (Stone, IAEA, INDC(NDS)-0833, 2021). A site's number counts its element's sites in the structure's order."], "caution": "Some of these results are doubtful; see the notes after them.", "structure": {"cell": {"a": 10.879, "b": 11.868, "c": 5.933}, "sites": [["Ca", "8j", 0.2454, 0.1245, 0], ["Zn", "4a", 0, 0, 0.25], ["Zn", "8g", 0, 0.2608, 0.25], ["Zn", "8j", 0.1411, 0.3766, 0], ["Al", "4b", 0.5, 0, 0.25], ["Al", "8j", 0.129, 0.8706, 0]], "relaxed_in": "r²SCAN", "starting_structure": "a calculated one from the Alexandria database"}, "values": {"sites": {"Ca": {"Vzz_1e21_V_per_m2": 1.08, "asymmetry": 0.03, "isotope": "43Ca", "quadrupole_coupling_size_MHz": 1.07, "highest_NQR_line_MHz": 0.229}, "Zn1": {"Vzz_1e21_V_per_m2": -2.0, "asymmetry": 0.35, "isotope": "67Zn", "quadrupole_coupling_size_MHz": 5.91, "highest_NQR_line_MHz": 1.73}, "Zn2": {"Vzz_1e21_V_per_m2": -1.24, "asymmetry": 0.24, "isotope": "67Zn", "quadrupole_coupling_size_MHz": 3.67, "highest_NQR_line_MHz": 1.09}, "Zn3": {"Vzz_1e21_V_per_m2": -1.75, "asymmetry": 0.42, "isotope": "67Zn", "quadrupole_coupling_size_MHz": 5.16, "highest_NQR_line_MHz": 1.5}, "Al1": {"Vzz_1e21_V_per_m2": -0.83, "asymmetry": 0.32, "Vzz_axis": "along a", "isotope": "27Al", "quadrupole_coupling_size_MHz": 2.96, "highest_NQR_line_MHz": 0.87}, "Al2": {"Vzz_1e21_V_per_m2": -0.22, "asymmetry": 0.73, "Vzz_axis": "along a (towards a neighbouring Zn)", "isotope": "27Al", "quadrupole_coupling_size_MHz": 0.776, "highest_NQR_line_MHz": 0.215}}}, "ground_state": {"method": "r²SCAN", "program": "dft", "energy_above_hull_meV_per_atom": 49, "magnetic_order": "none"}, "notes_on_the_results": {"notes": ["At Al2, a coarser mesh of k-points changes the gradient by 13%.", "By Löwdin's projections, Al1's p orbital along the axis of Vzz holds 1.09 electrons, and the two across it 0.96 each on average; Al2's p orbital along the axis of Vzz holds 1.05 electrons, and the two across it 1.05 each on average. These counts move charge from anions to cations, so they compare only between sites with like neighbours, and to about 0.03 electron. In our tests an imbalance of under 0.2 electron followed the gradient poorly.", "At Ca, Zn1, Zn2 and Zn3, a coarser mesh of k-points may change the gradient by up to a quarter, or by 0.04 × 10²¹ V/m² where it is small."]}, "run_times": {"this_property": ["r²SCAN single point with electric field gradients, 2 runs (20 atoms): 19 s (288 k-points) and 44 s (540 k-points) on 16 vCPUs (Intel Xeon).", "r²SCAN single point (20 atoms, 288 k-points): 17 s on 16 vCPUs (AMD EPYC).", "Together these used 21 vCPU-minutes."]}}